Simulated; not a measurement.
{"formula": "LaPuO2I2", "space_group": "P4mm", "property": "relaxed structure and formation energy", "method": {"name": "r²SCAN+rVV10", "program": "dft", "known_error": "On compounds of Pa to Cm in our tests, with or without rVV10, it missed over 50 measured formation enthalpies by 0.07 to 0.08 eV per atom and 147 volumes by 2.2% on average."}, "notes": ["A learned potential took the relaxation's first steps, and DFT finished it. No distortion of lower symmetry was looked for, except any that an order of spins or orbitals brings, so the crystal may be unstable against one.", "The values with spin–orbit coupling rest on a further run, with no atom moved and the spins started along c. All the others leave it out. With Pa to Cm we haven't tested the coupling's effect on the formation energy against measurement, and it can differ much between functionals and between programs.", "The hull is built from a list of measured and predicted phases of these elements, in the same method. Most of those were relaxed by a learned potential and then loosely by DFT, which in a few left the potential's cell as it was.", "In our tests the cohesive energies of Th to Cm missed by up to 1 eV per atom.", "The density takes Pu's mass number as 244.", "A label such as I1 counts that element's sites, in the structure's order.", "Our list of phases has no other structure of this formula, so none was compared.", "A partly filled 5f shell has several states in r²SCAN, and a calculation can end in one that is up to 0.1 eV per atom above the lowest, with another gap and another ranking of the magnetic orders.", "The moments on plutonium are the spins alone, without the orbital moment, which opposes the spin and is usually as large or larger. The real moments on plutonium, and their order, may be quite different, or they may vanish. With five 5f electrons plutonium's real moment is about 1 μB at most, and with six it is zero, so a larger spin here doesn't mean a larger real moment.", "Plutonium has no stable isotope, so this crystal is radioactive.", "Its gap is called direct or indirect in the zone of the magnetic cell, which is 4 times as large as the crystal's primitive cell and folds its bands. r²SCAN puts the filled 5f levels of plutonium too high and the empty ones too low, so the real gap may be much wider than r²SCAN's, as it was by 1.5 to 2 eV in our tests of three dioxides.", "r²SCAN+rVV10 can choose the wrong magnetic order, or give one to a crystal that really has none."], "caution": "Some of these results are doubtful; see the notes after them.", "structure": {"cell": {"a": 4.086, "c": 9.183}, "sites": [["La", "1a", 0, 0, 0], ["Pu", "1b", 0.5, 0.5, 0.2591], ["O", "2c", 0.5, 0, 0.1331], ["I", "1a", 0, 0, 0.4588], ["I", "1b", 0.5, 0.5, 0.7943]], "relaxed_in": "r²SCAN+rVV10", "before_relaxation": {"source": "a calculated one from the Open Quantum Materials Database", "space_group": "P4mm", "cell": {"a": 4.116, "c": 9.266}, "sites": [["La", "1a", 0, 0, 0], ["Pu", "1b", 0.5, 0.5, 0.2559], ["O", "2c", 0.5, 0, 0.1303], ["I", "1a", 0, 0, 0.4592], ["I", "1b", 0.5, 0.5, 0.7977]]}}, "values": {"formation_energy_eV_per_atom": -2.9, "energy_above_hull_meV_per_atom": 7, "cohesive_energy_eV_per_atom": 5.66, "band_gap_eV": 0.48, "gap_is_direct": true, "least_direct_gap_eV": 0.48, "density_g_per_cm3": 7.24, "volume_Å3_per_atom": 25.55, "magnetic_order": "antiferromagnetic", "kind_of_order_is_decided_in_this_method": true, "net_moment_μB_per_formula_unit": 0.0, "formation_energy_with_spin_orbit_eV_per_atom": -2.885, "band_gap_with_spin_orbit_eV": 0.45, "dimensions_of_bonding": 2, "is_polar": true, "nearest_neighbours_Å": {"Pu–O": 2.35, "La–O": 2.38, "Pu–I": 3.42, "La–I": 3.45}, "neighbours": {"La": "4 O at 2.38 Å and 4 I at 3.45 Å [LaO₄I₄ square antiprism; 1 more I at 4.21 Å]", "Pu": "4 O at 2.35 Å and 4 I at 3.42 Å [PuO₄I₄ square antiprism]", "O": "2 Pu at 2.35 Å and 2 La at 2.38 Å", "I1": "4 Pu at 3.42 Å", "I2": "4 La at 3.45 Å"}, "shortest_distances_of_other_pairs_Å": {"La–Pu": 3.74}, "lowest_mixture_of_other_formulas": [{"formula": "LaOI", "space_group": "P4/nmm", "share_of_atoms": 0.5, "formation_energy_eV_per_atom": -3.103, "structure_is_from": "the Materials Project"}, {"formula": "PuOI", "space_group": "P4/nmm", "share_of_atoms": 0.5, "formation_energy_eV_per_atom": -2.711, "structure_is_from": "the Materials Project"}], "energy_above_that_mixture_meV_per_atom": 7}, "notes_on_the_results": {"notes": ["Through its 4 O and 4 I, La shares faces with 4 La, edges with 4 Pu, and corners with 4 La. Through its 4 O and 4 I, Pu shares faces with 4 Pu, edges with 4 La, and corners with 4 Pu.", "The strongest bonds, judged by their lengths, form layers, and the shortest contact between those is I–I at 4.22 Å.", "The formation energy is relative to double hcp La, distorted δ-Pu (not its usual form, antiferromagnetic in r²SCAN+rVV10, unlike the real metal), O₂ molecules and solid I₂.", "In its magnetic order, a distortion shifts atoms by up to 0.02 Å, which is averaged out in the structure that is given. Before that averaging, Pu has 4 O (2 at 2.33 and 2 at 2.37 Å).", "Spin–orbit coupling changes the gap by at most a third, and on average narrows the direct gaps by under a third of the least one, so the bands are taken not to be inverted by it. Its band edges weren't searched for again with spin–orbit coupling, so its gap with that may be too wide."]}, "run_times": {"relaxation_and_ground_state": ["The learned potential PET-OMat, first guess at the structure, which DFT may not use (6 atoms): 8 s on 4 vCPUs (Intel Xeon).", "r²SCAN+rVV10 single point, 11 runs (spin-polarised): from 21 s (6 atoms, 108 k-points, light settings) to 67 s (6 atoms, 256 k-points) on 4 vCPUs (AMD EPYC), summing to 6.9 min.", "r²SCAN+rVV10 single point, 3 runs (24 atoms, spin-polarised): from 80 s (32 k-points, light settings) to 4.4 min (72 k-points) on 16 vCPUs, summing to 8.1 min.", "r²SCAN+rVV10 relaxation, 7 runs (spin-polarised): from 31 s (6 atoms, 256 k-points, 2 steps) to 21 min (24 atoms, 36 k-points, 11 steps) on 16 vCPUs, summing to 40 min.", "r²SCAN+rVV10 single point with band energies, 3 runs (24 atoms, spin-polarised): from 2.2 min (24 k-points, bands at 12 k-points) to 3.6 min (72 k-points, bands at 69 k-points) on 16 vCPUs (AMD EPYC), summing to 8.4 min.", "r²SCAN+rVV10+SOC single point with band energies (24 atoms, 24 k-points, bands at 12 k-points): 45 min on 16 vCPUs (AMD EPYC).", "Together these used 28 vCPU-hours."]}}